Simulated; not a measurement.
{"formula": "RuO2", "space_group": "Pa-3", "property": "the elastic constants, and the bulk, shear and Young's moduli", "method": {"name": "small strains, starting from the crystal as relaxed in PBEsol", "program": "our DFT code", "run_in": "PBEsol", "as_run": ["Our DFT code strained the relaxed crystal, in PBEsol."], "in_general": "The cell is strained slightly along each independent direction, its atoms are relaxed, and the elastic constants are read from the stresses, in the ground state's own method and magnetic order. The moduli are Hill's means for a dense polycrystal at 0 K. They say how a perfect crystal gives at first, and nothing of when it yields or breaks. Our DFT code, VASP or ABINIT gives the forces and stresses, and our own scripts fit the constants to them. Outside our DFT code they also relax the atoms, and they correct VASP's stress for its cutoff."}, "notes": ["Our DFT code strained the relaxed crystal, in PBEsol."], "values": {"bulk_modulus_in_GPa": 314, "shear_modulus_in_GPa": 161, "Young's_modulus_in_GPa": 412}, "structure": {"cell": {"a": 4.817}, "sites": [["Ru", "4a", 0, 0, 0], ["O", "8c", 0.3509, 0.3509, 0.3509]], "relaxed_in": "PBEsol", "starting_structure": "a calculated one from the Materials Project"}, "notes_on_the_results": {"notes": ["Elastic constants in GPa (atoms relaxed under strains of about 2%): C₁₁ = 505, C₁₂ = 219, C₄₄ = 174.", "A polycrystal, by Hill's mean: bulk modulus 314 GPa, shear modulus 161 GPa, Young's modulus 412 GPa, Poisson's ratio 0.28."]}, "run_times": {"this_calculation": ["Our DFT code, PBEsol relaxation in a fixed cell for the elastic constants, 2 runs (12 atoms, 14×14×14 k-mesh, 4 steps): 41 to 59 s each on 16 vCPUs (AMD EPYC)."]}}